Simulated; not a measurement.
{"formula": "P2O5", "space_group": "Pnma", "property": "point defect", "of": {"defect": "interstitial H"}, "method": {"name": "HSE06 supercell at one k-point, with the atoms held where r²SCAN+rVV10 left them after a search in PBEsol, and corrected for its size", "program": "VASP 6.6.1, with our DFT code for the band gap and the permittivities, and pydefect 0.10.1 for the correction", "known_error": "Hydrogen's levels were 0.09 eV from measured ones on average in eight semiconductors, though in wide gaps it came out deep where a shallow state is also seen."}, "notes": ["Charges from +1 to −1 were calculated, in a supercell of 112 atoms whose images lie 11.5 Å apart. There, at one mean-value k-point, away from Γ, VASP relaxed twelve defect structures with PBEsol, and then, with r²SCAN+rVV10, the best at each charge that the defect held. A relaxation stops, often at its first step in the second functional, once it is predicted to gain under 4 meV more in the first or 8 meV in the second, and that gain is counted. One that runs out of steps may have up to 50 meV left. The size correction (after Kumagai and Oba) uses a static permittivity of 4.0 to 7.3 by axis.", "Only its likeliest places were calculated, so a lower one may have been missed. Only the nearest neighbours are listed, so longer bonds may be left out.", "The remaining notes are on the crystal's structure and ground state.", "The gap in r²SCAN+rVV10 is typically 20 to 30% too narrow, by our tests."], "caution": "Some of these results are doubtful; see the notes after them.", "values": {"host_band_gap_eV": 7.43, "stable_charges": [1, -1], "transition_levels": [{"charges": "+1/-1", "above_valence_band_eV": 4.46, "below_conduction_band_eV": 2.98}]}, "structure": {"cell": {"a": 9.1, "b": 4.899, "c": 7.108}, "sites": [["P", "4c", 0.0943, 0.25, 0.1581], ["P", "4c", 0.2619, 0.25, 0.7972], ["O", "4c", 0.1425, 0.25, 0.6635], ["O", "4c", 0.2257, 0.25, 0.0146], ["O", "4c", 0.4443, 0.25, 0.4133], ["O", "8d", 0.1299, 0.0017, 0.2905]], "relaxed_in": "r²SCAN+rVV10", "starting_structure": "a measured one from the Crystallography Open Database"}, "ground_state": {"method": "r²SCAN+rVV10", "program": "our DFT code", "energy_above_hull_meV_per_atom": 0, "magnetic_order": "none"}, "notes_on_the_results": {"notes": ["VASP then ran HSE06 on three of the defect's structures and on the perfect cell, with the atoms held. Those are the states that were stable in r²SCAN or might become so, and the hybrid hasn't tested any other charge. The valence-band top is the perfect cell's highest level, moved by r²SCAN's step from its k-point to the true top, and the gap of 7.4 eV is HSE06's by our DFT code.", "As the Fermi level rises through the gap, the defect's charge goes from +1 to −1. (+1/−1) lies 4.46 eV above the valence-band top and 2.98 eV below the conduction-band bottom. It takes more than one electron at once (negative U), and there the charge 0 lies 1.19 eV higher.", "Counting from the valence-band top, the study from r²SCAN+rVV10's energies, in the same gap, has (+1/−1) at 4.35 eV.", "At a charge of +1, it has 1 O at 1.01 Å. At a charge of −1, it has 1 P at 1.38 Å.", "HSE06 often makes so wide a gap too narrow, by a few tenths of an eV or, in the widest, by over 2 eV, so levels may lie further from one edge or both than is given, and one just inside the true gap may be missed."]}, "run_times": {"this_property": ["Our DFT code, r²SCAN single point, 2 runs (28 atoms): 11 s (36 k-points) and 23 s (120 k-points) on 4 vCPUs (Intel Xeon 6975P-C).", "Our DFT code, r²SCAN single point with band energies, 3 runs (28 atoms): from 11 s (72 k-points, bands at 4 k-points) to 34 s (36 k-points, bands at 65 k-points) on 4 vCPUs, summing to 62 s.", "Our DFT code, HSE06 single point with band energies (28 atoms, 16 k-points, bands at 2 k-points): 65 s on 16 vCPUs (AMD EPYC).", "Our DFT code, r²SCAN DFPT Γ-point phonons, permittivity and Born charges with their ground state (28 atoms, 36 k-points, further k-points of its own for the field's response): 40 s on 16 vCPUs (AMD EPYC).", "pydefect, finite-size charge corrections, 14 runs: 2 to 4 s each on 4 vCPUs, summing to 38 s.", "Its runs, timed or not, include those on the perfect crystal, and the semilocal search for the defect's structures."]}}